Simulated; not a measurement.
{"formula": "MgSi2B12", "space_group": "Pnma", "property": "self-trapping of a carrier as a small polaron", "of": {"carrier": "hole"}, "method": {"name": "r²SCAN supercell at one k-point, searched from several distortions in PBEsol, with the carrier's self-interaction avoided by taking its energy from an orbital of the distorted, neutral cell and its forces from a run with a twentieth of it, and corrected for the cell's size", "program": "VASP 6.6.1, with our DFT code for the permittivities, and pydefect 0.10.1 for the correction", "known_error": "In 34 cases in oxides and halides, of which only three were free holes, it agreed with measurement on whether a carrier traps itself."}, "notes": ["The remaining notes are on the crystal's structure and ground state.", "The gap in r²SCAN is typically 20 to 30% too narrow, by our tests."], "values": {"trapping_energy_eV": null}, "structure": {"cell": {"a": 11.003, "b": 6.113, "c": 8.377}, "sites": [["Mg", "4c", 0.0709, 0.25, 0.1589], ["Si", "4c", 0.0817, 0.25, 0.8679], ["Si", "4c", 0.4155, 0.25, 0.1012], ["B", "4c", 0.1007, 0.25, 0.4454], ["B", "4c", 0.1534, 0.25, 0.6487], ["B", "4c", 0.3526, 0.25, 0.3454], ["B", "4c", 0.403, 0.25, 0.5569], ["B", "8d", 0.1693, 0.5148, 0.9668], ["B", "8d", 0.1728, 0.017, 0.5301], ["B", "8d", 0.2082, 0.5919, 0.1662], ["B", "8d", 0.213, 0.091, 0.3335]], "relaxed_in": "r²SCAN", "starting_structure": "a measured one from the Crystallography Open Database"}, "ground_state": {"method": "r²SCAN", "program": "our DFT code", "energy_above_hull_meV_per_atom": 0, "magnetic_order": "none"}, "notes_on_the_results": {"notes": ["The supercell has 120 atoms, and its images lie 10.4 Å apart. In that cell, at one mean-value k-point, away from Γ, VASP relaxed seven starting distortions with PBEsol, in which none gave a state that counts as trapped, and then the likeliest of them with r²SCAN. In r²SCAN, at that k-point, the undistorted cell's highest filled orbital is 75% on B and 25% on Si, counting only what lies within spheres about the atoms. The hole's level is the energy of the highest filled orbital of the distorted, neutral cell.", "Self-trapping energy: not settled, since the hole keeps mostly to one part of the cell, but no two atoms hold a fifth of its orbital, which is the least that counts as localised here.", "No starting structure that finished left the hole localised."]}, "run_times": {"this_property": ["Our DFT code, r²SCAN single point (60 atoms, 16 k-points): 11 s on 4 vCPUs (AMD EPYC).", "Our DFT code, r²SCAN DFPT Γ-point phonons, permittivity and Born charges with their ground state (60 atoms, 36 k-points, further k-points of its own for the field's response): 2.7 min on 16 vCPUs (Intel Xeon)."]}}